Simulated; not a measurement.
{"formula": "Na2Ru(OH)6", "space_group": "P-3", "property": "effective masses", "method": {"name": "r²SCAN+rVV10 without spin–orbit coupling or phonons, as the bare bands' conductivity masses, averaged over each edge's carriers at 300 K", "program": "The DFT code and BoltzTraP2 26.3.1"}, "notes": ["A carrier's mass is the harmonic mean over directions.", "The distance to the next band is the least at one k-point, among the states within 0.1 eV of the edge.", "The masses are averaged over magnetic domains.", "The moments are held in their order, which a real crystal may have lost at 300 K. Another order, even of nearly the same energy, can halve or double a heavy mass.", "The remaining notes are on the crystal's structure and ground state.", "Without a U, the gap in r²SCAN+rVV10 of a compound with moments on an open d shell can be several times too narrow.", "r²SCAN+rVV10 can choose the wrong magnetic order, or give one to a crystal that really has none."], "caution": "Some of these results are doubtful; see the notes after them.", "values": {"electron_mass_mₑ": 17, "electron_masses_by_direction_mₑ": {"in the ab plane": 15, "along c": 24}, "electron_density_of_states_mass_mₑ": 13, "effective_density_of_conduction_states_at_300_K_per_cm3": 1.1e+21, "distance_to_the_next_conduction_band_of_its_spin_eV": 0.0, "hole_mass_mₑ": 13, "hole_masses_by_direction_mₑ": {"in the ab plane": 14, "along c": 12}, "hole_density_of_states_mass_mₑ": 13, "effective_density_of_valence_states_at_300_K_per_cm3": 1.2e+21, "distance_to_the_next_valence_band_of_its_spin_eV": 0.7}, "structure": {"cell": {"a": 5.801, "c": 4.518}, "sites": [["Na", "2d", "1/3", "2/3", 0.0484], ["Ru", "1a", 0, 0, 0], ["O", "6g", 0.0174, 0.2993, 0.7581], ["H", "6g", 0.1287, 0.3286, 0.5847]], "relaxed_in": "r²SCAN+rVV10", "starting_structure": "a calculated one, made by putting other elements into a structure from the Materials Project or the Crystallography Open Database and relaxing it with the learned potential PET-OMat"}, "ground_state": {"method": "r²SCAN+rVV10", "program": "dft", "energy_above_hull_meV_per_atom": 11, "magnetic_order": "antiferromagnetic"}, "notes_on_the_results": {"notes": ["The gap of these bands, 0.62 eV, is well under HSE06's, 2.28, so their edges may be other states than the real ones, or have other shapes.", "The magnetic cell is twice as large as the crystal's primitive cell. That folds the bands, so the next band can be the same one, brought from another wavevector.", "The remaining notes are on the crystal's structure and ground state.", "The ground state leaves out spin–orbit coupling, which is strong on Ru, and can change or remove the moments, and with them the order and any gap."], "on_the_method": {"known_error": "We have no test on magnets or on bands as narrow as its electrons' and holes', whose masses depend strongly on the functional, and whose real carriers often hop as small polarons."}}, "run_times": {"this_property": ["r²SCAN+rVV10 single point with band energies, 5 runs (30 atoms, 192 k-points, spin-polarised): from 34 s (bands at 1 k-point) to 2.3 min (bands at 106 k-points) on 16 vCPUs (Intel Xeon), summing to 7.0 min.", "BoltzTraP2, band interpolation and Boltzmann transport (30 atoms, 6 bands, 366 irreducible k-points): 5 s on 4 vCPUs (AMD EPYC).", "Together these used 1.9 vCPU-hours."]}}